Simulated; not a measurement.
{"formula": "K2InPuBr6", "space_group": "P2_1/c", "property": "refractive index and optical absorption", "method": {"name": "r²SCAN+rVV10 by independent particles, moved to HSE06's gap, without excitons, local fields, phonons or spin–orbit coupling", "program": "dft", "known_error": "We have no test on magnets, and in our tests on 54 other crystals with direct gaps over 1.2 eV, it missed the refractive index measured below the gap by 3% on average."}, "notes": ["Spin–orbit coupling, which is left out, splits a partly filled f shell, and may change the gap and this spectrum markedly.", "The onsets share the error of HSE06's gap. We have no test on such magnets, and in our tests on four magnetic dioxides of actinides HSE06 missed the measured gap by 0.3 eV on average.", "Coordinates of k are in the reciprocal axes of the conventional cell.", "The remaining notes are on the crystal's structure and ground state.", "A partly filled 5f shell has several states in r²SCAN, and a calculation can end in one that is up to 0.1 eV per atom above the lowest, with another gap and another ranking of the magnetic orders.", "r²SCAN puts the filled 5f levels of plutonium too high and the empty ones too low, so the real gap may be much wider than r²SCAN's, as it was by 1.5 to 2 eV in our tests of three dioxides.", "With spin–orbit coupling a gap in r²SCAN+rVV10 is usually too narrow, so it needn't be nearer the real one than the gap without.", "r²SCAN+rVV10 can choose the wrong magnetic order, or give one to a crystal that really has none."], "caution": "Some of these results are doubtful; see the notes after them.", "values": {"refractive_index_at_long_wavelengths": 1.83, "electronic_permittivity": 3.37, "refractive_index_at_589_nm": 1.89, "refractive_index_at_589_nm_by_polarisation": {"at 5° from c": 1.88, "nearly perpendicular to the bc plane": 1.89, "along b": 1.9}, "birefringence_at_long_wavelengths": 0.025, "birefringence_at_589_nm": 0.028, "abbe_number": null, "onset_of_direct_absorption_at_1_per_μm_eV": 2.84, "onset_above_band_gap_eV": 0.25, "onset_of_direct_absorption_at_10_per_μm_eV": 4.86, "direct_absorption_at_589_nm_per_μm": 0, "efficiency_of_an_ideal_solar_cell_0.5_μm_thick_by_direct_absorption_percent": 5.2}, "structure": {"cell": {"a": 7.532, "b": 8.497, "c": 12.897, "beta": 121.52}, "sites": [["K", "4e", 0.1984, 0.0994, 0.7438], ["In", "2a", 0, 0, 0], ["Pu", "2d", 0.5, 0, 0.5], ["Br", "4e", 0.1256, 0.1681, 0.4404], ["Br", "4e", 0.2729, 0.7087, 0.4231], ["Br", "4e", 0.4134, 0.0616, 0.2599]], "relaxed_in": "r²SCAN+rVV10", "starting_structure": "a calculated one from the Alexandria database"}, "ground_state": {"method": "r²SCAN+rVV10", "program": "dft", "energy_above_hull_meV_per_atom": 51, "magnetic_order": "ferromagnetic", "kind_of_order_is_decided_in_this_method": false}, "notes_on_the_results": {"notes": ["Every transition is moved up by 1.60 eV, which makes the least direct gap 2.66 eV, as in HSE06. The band gap in HSE06 is 2.60 eV, and without phonons nothing is absorbed between the two.", "The transition across r²SCAN+rVV10's least direct gap, at the zone-boundary point k = (0.5, 0.5, −0.5), is forbidden or nearly so: its Kane energy 2|p|²/m is under 0.01 eV. No transition at that point up to 3.0 eV higher has a mean Kane energy of 1 eV.", "The polarisations' onsets lie close together: their spread, from where one reaches 1 per μm to where all do, is 0.02 eV.", "Up to 10 eV, the mean ε₂, smoothed by 0.1 eV, has peaks of 0.30 at 3.2 eV, 3.3 at 5.8 eV and 4.3 at 7.6 eV.", "The mean index rises by 0.0506 from 656 to 486 nm, for an Abbe number of 17.6, which doesn't count, since the crystal absorbs at or near those wavelengths.", "Sunlight (AM1.5G) offers 5.1 mA/cm² above the band gap of 2.60 eV, of which a film 500 nm thick on a mirror, with no reflection at its front, absorbs 2.5 by direct transitions. With only the radiative loss of a perfect absorber with that gap, a film's efficiency would be 5.2%. That is as uncertain as the absorption near the edge.", "The shift exceeds the gap that it corrects, so the strength of the absorption near the edge is uncertain. Where that absorption is strong, the index is uncertain too, even at long wavelengths. In a magnet one shift for all transitions is crude, and those within an ion's own shell, which colour many such crystals, are missing. With Pu, spin–orbit coupling could lower the edge by anything from almost nothing to about 1.2 eV, and no value from this spectrum is corrected for that. If p, d or f levels of Pu form a band edge, spin–orbit coupling mixes them, which can brighten a weak or forbidden transition, though not one that parity forbids. r²SCAN+rVV10 misplaces the f levels of Pu, so the transitions from or to them are unreliable.", "The remaining notes are on the crystal's structure and ground state.", "The ground state's moments on plutonium are the spins alone, without the orbital moments that spin–orbit coupling brings. The real moments on plutonium, and their order, may be quite different, or they may vanish.", "The magnetic order is undecided, since the lowest states are too close to rank with confidence.", "The gap depends on the order: in r²SCAN+rVV10 and on the same k-points, another state, with opposed spins and no net moment, has a gap that is 0.06 eV wider.", "The magnetic order is in doubt, since the runs that ranked the orders may have filled the orbitals differently."]}, "run_times": {"this_property": ["HSE06 single point with band energies, 2 runs (20 atoms, 12 k-points, bands at 6 k-points, spin-polarised): 8.6 to 10 min each on 32 vCPUs (Intel Xeon).", "PBEsol+U single point, 3 runs (20 atoms, 4 k-points, spin-polarised): 26 s to 2.6 min each on 4 vCPUs (Intel Xeon), summing to 5.1 min.", "PBEsol+U search for the lowest filling of the orbitals (20 atoms, 4 k-points, spin-polarised, light settings): 7.3 min on 4 vCPUs (Intel Xeon).", "r²SCAN+rVV10 single point with independent-particle optics, with its SCF unconverged (20 atoms, 64 k-points, 144 empty bands, spin-polarised): 6.6 min on 16 vCPUs (Intel Xeon).", "r²SCAN+rVV10 single point with independent-particle optics (20 atoms, 64 k-points, 144 empty bands, k·p interpolation between the k-points, spin-polarised): 76 min on 32 vCPUs (Intel Xeon).", "r²SCAN+rVV10 single point with independent-particle optics (20 atoms, 64 k-points, 1 k-point for the optics, 58 empty bands, spin-polarised): 9.8 min on 16 vCPUs (Intel Xeon).", "Together these used 55 vCPU-hours."]}}